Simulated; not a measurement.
{"formula": "Co(ClO4)2", "space_group": "R-3", "property": "effective masses", "method": {"name": "r²SCAN+rVV10 without spin–orbit coupling or phonons, as the bare bands' conductivity masses, averaged over each edge's carriers at 300 K", "program": "The DFT code and BoltzTraP2 26.3.1"}, "notes": ["A carrier's mass is the harmonic mean over directions.", "The distance to the next band is the least at one k-point, among the states within 0.1 eV of the edge.", "A density-of-states mass is that of one band with both spins which would hold as many carriers.", "The moments are held in their order, which a real crystal may have lost at 300 K. Another order, even of nearly the same energy, can halve or double a heavy mass.", "Values are capped at 50 mₑ. A heavier mass is only rough, and the interpolation's noise can make it far too light.", "Coordinates of k are in the reciprocal axes of the conventional cell.", "The remaining notes are on the crystal's structure and ground state.", "Without a U, the gap in r²SCAN+rVV10 of a compound with moments on an open d shell can be several times too narrow.", "r²SCAN+rVV10 can choose the wrong magnetic order, or give one to a crystal that really has none."], "caution": "Some of these results are doubtful; see the notes after them.", "structure": {"cell": {"a": 4.782, "c": 20.87}, "sites": [["Co", "3a", 0, 0, 0], ["Cl", "6c", 0, 0, 0.2506], ["O", "6c", 0, 0, 0.1832], ["O", "18f", 0.0122, 0.2928, 0.7247]], "relaxed_in": "r²SCAN+rVV10", "starting_structure": "a calculated one from the Materials Project"}, "values": {"electron_mass_mₑ": 37, "electron_masses_by_direction_mₑ": {"in the ab plane": 25, "along c": "over 50"}, "electron_density_of_states_mass_mₑ": 12, "effective_density_of_conduction_states_at_300_K_per_cm3": 9.9e+20, "conduction_bottom_at": "zone-boundary point k = (0, 0, 1.5)", "distance_to_the_next_conduction_band_of_its_spin_eV": 1.09, "distance_to_the_conduction_bottom_of_the_other_spin_eV": 2.9, "hole_mass_mₑ": 11, "hole_masses_by_direction_mₑ": {"in the ab plane": 7.4, "along c": "over 50"}, "hole_density_of_states_mass_mₑ": 13, "effective_density_of_valence_states_at_300_K_per_cm3": 1.1e+21, "valence_top_at": "zone-boundary point k = (0, 0.5, 1)", "distance_to_the_next_valence_band_of_its_spin_eV": 0.02, "distance_to_the_valence_top_of_the_other_spin_eV": 0.72}, "ground_state": {"method": "r²SCAN+rVV10", "program": "dft", "energy_above_hull_meV_per_atom": 195, "magnetic_order": "ferromagnetic", "kind_of_order_is_decided_in_this_method": false}, "notes_on_the_results": {"notes": ["Electrons, whose edge lies at the zone-boundary point k = (0, 0, 1.5): 24.9 mₑ in the ab plane and 6400 along c, with a harmonic mean of 37.3. Their density-of-states mass, that of one band with both spins which would hold as many carriers as all their valleys do, is 11.6 mₑ. At the edge's own wavevector, the next band of its spin lies 1.32 eV higher. Among the states within 0.1 eV of the edge, that vertical distance falls to about 1.09 eV. The other spin's edge lies about 2.90 eV higher.", "Holes, whose edge lies at the zone-boundary point k = (0, 0.5, 1): 7.36 mₑ in the ab plane and 420 along c, with a harmonic mean of 10.9. Their density-of-states mass, that of one band with both spins which would hold as many carriers as all their valleys do, is 12.7 mₑ. At the edge's own wavevector, the next band of its spin lies 0.21 eV lower. Among the states within 0.1 eV of the edge, that vertical distance falls to about 0.02 eV. The other spin's edge lies about 0.72 eV lower.", "The gap of these bands, 1.84 eV, is well under HSE06's, 4.91, but HSE06 can overstate the gaps of such compounds, so either may be the nearer.", "The remaining notes are on the crystal's structure and ground state.", "The magnetic order is undecided, since the lowest states are too close to rank with confidence."], "on_the_method": {"known_error": "We have no test on magnets or on bands as narrow as its electrons' and holes', whose masses depend strongly on the functional, and whose real carriers often hop as small polarons."}}, "run_times": {"this_property": ["r²SCAN+rVV10 single point with band energies, 4 runs (11 atoms, 338 k-points, spin-polarised): from 9 s (bands at 68 k-points) to 22 s (bands at 320 k-points) on 16 vCPUs (AMD EPYC), summing to 66 s.", "BoltzTraP2, band interpolation and Boltzmann transport (11 atoms, 3 bands, 329 irreducible k-points): 4 s on 4 vCPUs (AMD EPYC).", "Together these used 18 vCPU-minutes."]}}